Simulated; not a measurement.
{"formula": "Tl2CO3", "space_group": "C2/m", "property": "lattice thermal conductivity", "of": {"temperature_K": 600}, "method": {"name": "the phonons' Boltzmann equation with three-phonon, four-phonon and isotope scattering, and wave-like tunnelling between branches, on forces from r²SCAN+rVV10", "program": "The DFT code, phono3py 4.13 and FourPhonon 1.3, with our own scripts for the force constants", "known_error": "In our tests near 300 K, some in PBEsol, crystals that were too anharmonic for this method or had imaginary modes came out at 0.3 to 4 times the measured value."}, "notes": ["The crystal is taken as perfectly ordered, and any mixing of its elements on one kind of site, as in a solid solution, would usually lower the conductivity, and greatly if their masses differ widely.", "An element's sites are numbered in the order in which the structure lists them.", "Wavevectors q are in the reciprocal axes of the conventional cell.", "The vibrations are calculated without spin–orbit coupling, which can shift them with such heavy atoms.", "The remaining notes are on the crystal's structure and ground state.", "The gap in r²SCAN+rVV10 is typically 20 to 30% too narrow, by our tests.", "With spin–orbit coupling a gap in r²SCAN+rVV10 is usually too narrow, so it needn't be nearer the real one than the gap without."], "caution": "Some of these results are doubtful; see the notes after them.", "structure": {"cell": {"a": 12.233, "b": 5.34, "c": 7.462, "beta": 122.83}, "sites": [["Tl", "4i", 0.0825, 0, 0.3056], ["Tl", "4i", 0.3652, 0, 0.2401], ["C", "4i", 0.3386, 0, 0.8064], ["O", "4i", 0.3333, 0, 0.6302], ["O", "8j", 0.1582, 0.2906, 0.103]], "relaxed_in": "r²SCAN+rVV10", "starting_structure": "a calculated one from the Materials Project"}, "values": {"conductivity_W_per_m_K": null}, "ground_state": {"method": "r²SCAN+rVV10", "program": "dft", "energy_above_hull_meV_per_atom": 0, "magnetic_order": "none"}, "notes_on_the_results": {"notes": ["The conductivity isn't settled, since at 600 K the calculated widths of its phonons are on average 46.4% of their frequencies, counting none as over 100%, and we trust this perturbation theory only up to 8%. Without four-phonon scattering, whose calculated rates are unsure once they are so high, the mean width would be 14.9%. The fitted force constants give no imaginary phonon.", "Much of the heat would pass by tunnelling between modes, which this method overestimates in a crystal of weakly bound layers, chains or molecules. The solution itself came to 0.69 W/(m K), as a mean over directions. That and the figures below may be far off, and count as no values. In our tests, crystals that were too anharmonic mostly came out at 0.4 to 0.9 times their measured conductivities, but CuI at 4 times. The force constants were fitted to the forces in 118 randomly displaced supercells, with Born charges found by perturbation theory with r²SCAN.", "By direction, the solution came to 0.45 W/(m K) along a, 0.89 along b and 0.91 along c, and its principal values are 0.28, 0.89 and 0.91. The lowest lies 1° from the normal to b and c. The lowest isn't settled, since much of it is tunnelling between modes, which this method overestimates across weakly bound layers or chains.", "The heat capacity is 2.12 MJ/(m³ K). In displacements as large as classical thermal motion's, the cubic forces are 20% of the harmonic ones. The strongest bonds set that figure, which says little of a loosely held atom. Over all the modes, most of which carry little heat, the phonons' widths are on average 46.4% of their frequencies, and would be 14.9% without four-phonon scattering. Four-phonon collisions make 56% of the scattering of those that carry the heat.", "Half of the heat is carried by phonons below 24 cm⁻¹, and nine tenths below 116, in a spectrum that reaches 1451 and whose widest gap runs from 227 to 669. Half is carried by free paths of over 0.91 nm, in modes that hold 1.5% of the heat capacity. Half is carried by phonons that are faster than 1.0 km/s, and half by those that live longer than 0.93 ps. These medians follow whichever modes still carry the heat, so more scattering can raise them.", "By frequency, in steps of 20 cm⁻¹ from zero, the shares of the heat are 43, 24, 15, 6, 1, 1, 2, 1, 1 and 1%, with 4% above 200. By branch, counted from the lowest at each wavevector, the first 6 carry 12, 28, 21, 4, 3 and 5%, and the other 30 together 27%.", "These are the 8 modes with the largest shares of the heat on this mesh of 770 wavevectors, each with its number of equivalent wavevectors, its frequency, speed and lifetime, and their joint share: branch 3 at q = (1/5, 0, 0), ×2, 13 cm⁻¹, 2.0 km/s, 6.0 ps, 2.6%; branch 3 at q = (1/5, 0, −1/7), ×2, 16 cm⁻¹, 2.3 km/s, 4.5 ps, 2.5%; branch 3 at q = (0, 1/11, 0), ×2, 15 cm⁻¹, 2.5 km/s, 4.2 ps, 2.4%; branch 2 at q = (1/5, 0, 0), ×2, 8 cm⁻¹, 1.2 km/s, 14 ps, 2.3%; branch 3 at q = (1/5, 1/11, 0), ×4, 18 cm⁻¹, 2.1 km/s, 3.0 ps, 2.2%; branch 3 at q = (0, 0, 1/7), ×2, 17 cm⁻¹, 2.0 km/s, 4.7 ps, 2.2%; branch 2 at q = (0, 1/11, 0), ×2, 6 cm⁻¹, 0.91 km/s, 24 ps, 1.8%; branch 2 at q = (1/5, 1/11, 0), ×4, 11 cm⁻¹, 1.3 km/s, 5.7 ps, 1.7%. The modes nearest Γ also stand for the longer waves that the mesh misses, so their shares, and those of the lowest frequencies, depend on the mesh. The four-phonon rates are sampled at random, so the lifetime and share of a mode that is scattered mostly that way can be far off.", "It would be 23% higher without four-phonon scattering, the same with one isotope of each element, and the same by relaxation times, which treat every collision as resisting the flow. Tunnelling between modes gives 87% of it, or 0.60 W/(m K), which is left out of the shares of the heat above. In grains of 100 nm, whose walls scatter every phonon, it is 0.69 W/(m K), or 100% as much. That includes 0.60 W/(m K) of tunnelling, which was calculated again with the walls' scattering added to the modes' widths. Of the heat in those grains, tunnelling aside, half is carried below 25 cm⁻¹ and nine tenths below 120, and the lowest three branches carry 60%. Tunnelling isn't calculated again for the mean values without four-phonon scattering and with one isotope of each element, but is held at 0.60 W/(m K).", "By the fitted force constants, the lowest optical mode at Γ is 36 cm⁻¹, moving the atoms mostly along a, with 94% of its kinetic energy on Tl (80% on Tl2 and 14% on Tl1); and the lowest mode of the waves that double the cell, at q = (0, 0, 1/2), is 19 cm⁻¹, with 93% of its kinetic energy on Tl (64% on Tl1 and 29% on Tl2). Under 40 cm⁻¹ the fit can be off by tens of cm⁻¹, and can hide a weak instability. A mode can be low because its atoms are heavy, so these shares needn't show which atom is held most loosely.", "At 600 K its phonons are strongly damped. Heat then also shifts their frequencies, which is left out, and can change the value by a third or more. The widths and the four-phonon share may be too high, and the conductivity too low, since the crystal has stiff bonds, with phonons up to 1451 cm⁻¹, and where such bonds swing, as in a molecular ion, this method can overstate four-phonon scattering.", "A separate calculation of its harmonic spectrum, by frozen waves, found no imaginary mode at its own wavevectors."]}, "run_times": {"this_property": ["Drawing of randomly displaced supercells: 2 s on 4 vCPUs (AMD EPYC).", "r²SCAN+rVV10 single point, 52 runs: from 11 s (36 atoms, 4 k-points) to 23 s (36 atoms, 2×2×2 k-mesh) on 4 vCPUs (AMD EPYC), summing to 14 min.", "r²SCAN+rVV10 single point, 70 runs: from 6 s (60 atoms, 4 k-points) to 17 s (60 atoms, 2×2×2 k-mesh) on 16 vCPUs (AMD EPYC), summing to 12 min.", "r²SCAN DFPT permittivity and Born charges with their ground state (12 atoms, 45 k-points, further k-points of its own for the field's response): 11 s on 16 vCPUs (AMD EPYC).", "phono3py and FourPhonon, phonon Boltzmann transport with three-phonon scattering and randomly sampled four-phonon processes, after a fit of force constants to given forces (12 atoms, 770 three-phonon q-points): 5.3 min on 16 vCPUs (AMD EPYC).", "Together these used 5.5 vCPU-hours."]}}